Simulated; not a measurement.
{"property": "binding energies and charge levels of a defect pair", "host": "silicon", "formula": "Si", "space_group": "Fd-3m", "defect": "In on a site of Si next to N on a site of Si", "symbol": "In_Si–N_Si", "method": "The defects' values and the gaps are calculated by DFT, and not measured. The main ones are the hybrid HSE06's, with r²SCAN's beside them where those were obtained. The program is the DFT code, a plane-wave PAW code, at 420 eV, with one mean-value k-point in each supercell. In every functional the cell is held at r²SCAN's lattice, and the host's sites and the distances between them are r²SCAN's. At each charge r²SCAN relaxed many starts in the small cell (sites, bonds made or broken, spins and random moves), and the best of those in the main cell. HSE06 then relaxed the best few at the charges that might be stable, with further starts where a carrier might settle on one atom. In the main cell the lowest states' energies add r²SCAN's change from that k-point to a 2×2×2 mesh. Charged cells have Kumagai and Oba's correction (Phys. Rev. B 89, 195205), by our own code, with the static permittivity. Band edges are the perfect crystal's in the same functional, a hybrid's from a coarse mesh plus r²SCAN's change to a fine one, and they aren't shifted to the measured gap. As a check of the size, r²SCAN's lowest structures were relaxed again in the large cell. There is no spin–orbit coupling, dispersion term or vibrational energy. Each run's spin is collinear and fixed. Open shells with no net spin were tried only on dangling bonds in a covalent crystal, or where some moments had turned over by themselves. Holes on separate anions were mostly tried only with parallel spins, so their net spin is undecided.", "known_error": "Against 60 measured levels of pairs, most of them in Si and none a deep one in an oxide, this method's HSE06 missed by 0.09 eV on average and by at most 0.42, so close levels or spins may be in the wrong order, and 14 of the 60 came out metastable or at or beyond a band's edge. Against 18 measured binding energies HSE06 missed by 0.21 eV on average and by at most 0.74, nearly always binding too strongly. Other functionals' values weren't checked against measurements. Levels in wide-gap oxides and nitrides are probably less sure, since they move with the share of exact exchange. The large cell moved about 95% of r²SCAN's levels and bindings by 0.09 eV or less, though it tends to move a layered host's further. Searching 61 defects again, with three times the random moves, found a lower state in HSE06 for 5 of them, by 0.2 to 0.5 eV, and at 7 of 183 stable charges.", "definitions": "The two parts are nearest neighbours of their kinds of site, and an interstitial lies beside its partner or on an atom beside it. A binding energy is the separate parts' energy less the pair's, so it's positive where they attract. At a fixed charge the parts share it in the cheapest way that their counted states allow, which may leave a hole (h⁺) or an electron (e⁻) to the crystal. At a given Fermi level each has its own stable charge, and electrons come and go at that level. A neutral defect is the lowest of its neutral state and its charged ones with their carriers given to the crystal, at the band's edge or self-trapped. Each charge has the lowest sites, shape and spin that were found for it, so a level may join states on unlike sites. Levels are thermodynamic. Stable charges, structures and unlabelled values are HSE06's. A level at or just beyond an edge is of a localised state, and may lie inside the real gap, above all where HSE06's is too narrow. Another functional's values are for the same charges, from its own valence band, and may lie outside its own gap. They're left out where no such state was obtained in it, or its lowest isn't counted. A state isn't counted if a carrier has over 30% of its weight spread on the far half of the atoms, so shallow, hydrogen-like levels are missing, and such a donor or acceptor shows as charged across the gap. Nor is one in which the host breaks down at an extreme charge, by joining its anions with more holes than the parts bring or by further atoms leaving their sites, though most that have a milder charge's shape do count, as do most pairs with v_O at +2. Such states weren't searched in full. A state's energy is its cell's less the perfect cell's, with its electrons exchanged at the valence band's top and no reservoir for its atoms. Its nearest atoms are in Å from its middle. An atom's moment is the spin in its share of the cell, which can be a neighbour's dangling bond's. A small v is a vacancy.", "notes_with_values_in_HSE06_unless_they_name_another_method": [], "band_gap_eV": {"HSE06": 1.14, "r2SCAN": 0.77}, "binding_energies": {"at_fixed_charge": [{"reaction": "In_Si(-1) + N_Si(+1) → In_Si–N_Si(0)", "binding_eV": {"HSE06": 1.75, "r2SCAN": 1.74, "r2SCAN_in_the_large_cell": 1.73}}], "by_fermi_level_in_HSE06": [{"fermi_level": "the valence band's top", "reaction": "In_Si(0) + N_Si(+1) + e⁻ → In_Si–N_Si(0)", "binding_eV": {"HSE06": 1.62}}, {"fermi_level": "mid-gap", "reaction": "In_Si(-1) + N_Si(0) → In_Si–N_Si(0) + e⁻", "binding_eV": {"HSE06": 1.65}}, {"fermi_level": "the conduction band's bottom", "reaction": "In_Si(-1) + N_Si(-1) → In_Si–N_Si(0) + 2 e⁻", "binding_eV": {"HSE06": 0.86}}], "between_neutral_defects_in_HSE06": {"binding_eV": {"HSE06": 2.09}, "with_their_carriers_in_the_crystal": []}, "further_apart_in_r2SCAN": {"charge": 0, "about": "Some pairings beyond nearest neighbours, on the nearest pair's kinds of site, each relaxed once at its spin, with no search. A negative energy means that it's bound more strongly.", "pairings": [{"sites_apart_Å": 3.85, "energy_above_the_nearest_pair_eV": {"r2SCAN": 1.28}}, {"sites_apart_Å": 4.52, "energy_above_the_nearest_pair_eV": {"r2SCAN": 1.57}}, {"sites_apart_Å": 5.45, "energy_above_the_nearest_pair_eV": {"r2SCAN": 1.54}}]}}, "stable_charges_in_HSE06": [0], "charge_transition_levels": [], "levels_at_or_just_beyond_an_edge_in_HSE06": [{"transition": "(0/-1)", "above_valence_band_eV": {"HSE06": 1.24, "r2SCAN": 0.91, "r2SCAN_in_the_large_cell": 0.89}, "below_conduction_band_in_HSE06_eV": -0.1}], "parts_alone": {"In_Si": {"stable_charges_in_HSE06": [0, -1], "charge_transition_levels": [{"transition": "(0/-1)", "above_valence_band_eV": {"HSE06": 0.14}, "below_conduction_band_in_HSE06_eV": 1.01}]}, "N_Si": {"stable_charges_in_HSE06": [1, 0, -1], "charge_transition_levels": [{"transition": "(+1/0)", "above_valence_band_eV": {"HSE06": 0.47, "r2SCAN": 0.17, "r2SCAN_in_the_large_cell": 0.17}, "below_conduction_band_in_HSE06_eV": 0.68}, {"transition": "(0/-1)", "above_valence_band_eV": {"HSE06": 0.93, "r2SCAN": 0.68, "r2SCAN_in_the_large_cell": 0.67}, "below_conduction_band_in_HSE06_eV": 0.22}]}}, "states": [{"method": "HSE06, with r²SCAN's change to the finer mesh in its energy", "charge": 0, "stable_for_fermi_levels_eV": [0.0, 1.14], "net_spin_μB": 0, "structure": "One In lies on a 4-fold site of Si, with 1 N at 2.50 Å and 3 Si at 2.55 Å. One N lies 0.33 Å from a 4-fold site of Si, with 3 Si at 1.91 Å and 1 In at 2.50 Å. Those two atoms are 2.50 Å apart.", "energy_eV": {"HSE06": -4711.446}, "of_which_Kumagai_Oba_correction_eV": 0, "nearest_atoms": ["In -0.72 0.72 0.72", "N 0.72 -0.72 -0.72", "Si 1.73 -1.73 0.55", "Si -0.55 -1.73 -1.73", "Si 1.73 0.55 -1.73", "Si 0.65 2.24 2.24", "Si -2.24 2.24 -0.65", "Si -2.24 -0.65 2.24"]}, {"method": "HSE06, with r²SCAN's change to the finer mesh in its energy", "charge": -1, "stable_for_fermi_levels_eV": null, "net_spin_μB": 1, "structure": "One In lies on a 4-fold site of Si, with 1 N at 2.43 Å and 3 Si at 2.55 Å. One N lies 0.31 Å from a 4-fold site of Si, with 3 Si at 1.92 Å and 1 In at 2.43 Å. Those two atoms are 2.43 Å apart. No atom near it has a moment of 0.1 μB.", "energy_eV": {"HSE06": -4710.204}, "of_which_Kumagai_Oba_correction_eV": 0.084}, {"method": "HSE06, with r²SCAN's change to the finer mesh in its energy", "charge": -2, "stable_for_fermi_levels_eV": null, "net_spin_μB": 0, "structure": "One N lies 0.84 Å from a 4-fold site of Si, with 2 Si at 1.73 Å and 1 In at 2.24 Å. One In lies 0.47 Å from a 4-fold site of Si, with 1 N at 2.24 Å and 6 Si at 2.58 to 3.31 Å. Those two atoms are 2.24 Å apart.", "energy_eV": {"HSE06": -4708.798}, "of_which_Kumagai_Oba_correction_eV": 0.385}], "search": {"charges_tried": [-4, -3, -2, -1, 0, 1, 2], "r2SCAN_relaxations_in_the_small_cell": 337, "r2SCAN_relaxations_in_the_main_cell": 19, "HSE06_relaxations": 6}, "host_crystal": {"lattice": "relaxed in r²SCAN", "primitive_cell_Å": ["0.0000 2.7221 -2.7221", "-2.7221 -2.7221 0.0000", "0.0000 2.7221 2.7221"], "atoms_Å": ["Si -2.0415 0.6805 -2.0416", "Si -0.6805 2.0416 2.0416"], "static_permittivity_in_r2SCAN_xx_yy_zz": [11.7, 11.7, 11.7], "supercells": {"small": {"atoms": 64, "nearest_image_Å": 10.9}, "main": {"atoms": 216, "nearest_image_Å": 16.3, "matrix": [[-3, -6, -3], [-3, 0, 3], [-3, 0, -3]], "k_point": [0.23, -0.23, -0.25]}, "large": {"atoms": 512, "nearest_image_Å": 21.8}}}, "run_times": ["search of many r²SCAN relaxations, four at a time, in the small cell, 11 runs (64 atoms): 361 to 999 s each on 16 vCPUs (AMD EPYC, Intel Xeon).", "r²SCAN relaxation, in the main cell, 23 runs: 70 to 543 s each on 8 vCPUs (AMD EPYC).", "HSE06 band edges, in the primitive cell (2 atoms): 7 s on 32 vCPUs (AMD EPYC).", "r²SCAN band edges, in the primitive cell, 2 runs (2 atoms): 6 to 14 s each on 32 vCPUs (AMD EPYC).", "HSE06 relaxation, in the main cell, 7 runs: 7 to 19 s each on one H100.", "r²SCAN single point, in the main cell on 2×2×2 k-points, 14 runs: 87 to 460 s each on 16 vCPUs (AMD EPYC, Intel Xeon).", "r²SCAN single point, in the main cell, 5 runs: 60 to 172 s each on 8 vCPUs (AMD EPYC, Intel Xeon).", "r²SCAN relaxation, in the large cell: 113 s on 32 vCPUs (AMD EPYC).", "r²SCAN relaxation, in the large cell, 2 runs: 10 to 18 s each on one H100."]}